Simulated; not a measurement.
{"formula": "Mn3Al2B2", "space_group": "Cmmm", "property": "surface energy and work function", "of": {"face": "(0 0 1)", "termination": "half a plane of Mn, with Al2B2 at 1.53 Å beneath it as cut"}, "method": {"name": "r²SCAN on a slab", "program": "dft", "known_error": "In our r²SCAN tests on four faces of Fe and Ni, work functions were 0.25 to 1.0 eV too low, and Fe's mean surface energy matched measurement; other magnets' are untested."}, "notes": ["The slab was started in the crystal's magnetic order, and no other was tried at the face.", "The surface stress is rough: in our test on one face of a metal, it went from 0.8 to 1.9 N/m with the mesh and the thickness.", "The moments are sizes, for each element's outermost atoms, however deep those lie. Each is within a sphere whose radius is about 0.4 of its atom's shortest bond, so a change in that bond at the face changes the value by that alone.", "The cut leaves half of one plane on each side, and a face that ends in a whole plane can have very different values.", "The cut breaks 31.9 Mn–Al (2.59 to 2.65 Å), 24.0 Mn–B (2.24 Å) and 20.0 Mn–Mn (2.78 to 3.05 Å) bonds per nm², for the two new faces together.", "The slab is bare and stoichiometric. A learned potential (PET-OMat) chose its cut and starting positions, from which r²SCAN relaxed it. A reconstruction may have been missed, and no other thickness was tried.", "The remaining notes are on the crystal's structure and ground state.", "r²SCAN can give a metal moments that are too large, or that the real one lacks, and can choose the wrong order."], "structure": {"cell": {"a": 2.958, "b": 16.935, "c": 3.052}, "sites": [["Mn", "2a", 0, 0, 0], ["Mn", "4i", 0, 0.1805, 0], ["Al", "4j", 0, 0.413, 0.5], ["B", "4j", 0, 0.2774, 0.5]], "relaxed_in": "r²SCAN", "starting_structure": "a calculated one from the Alexandria database", "slab": {"atoms": 56, "thickness_A": 12.2, "surface_cell": {"a": 2.96, "b": 16.94, "gamma": 90.0}}}, "values": {"surface_energy_J_per_m2": 2.08, "work_function_eV": 3.71, "tensile_surface_stress_averaged_over_directions_N_per_m": 1.0, "outer_atoms_move_out_from_slab_middle_A": {"Mn": {"least": -0.12, "greatest": 0.13}}, "moment_within_spheres_of_topmost_atoms_μB": {"Mn": {"least": 3.38, "greatest": 3.9}}, "their_moment_within_spheres_in_the_crystal_μB": {"Mn": 2.82}}, "ground_state": {"method": "r²SCAN", "program": "dft", "energy_above_hull_meV_per_atom": 33, "magnetic_order": "antiferromagnetic"}, "notes_on_the_results": {"notes": ["Another cut of this face gives 2.22 J/m², as the mean of its two sides."]}, "run_times": {"this_property": ["The learned potential PET-OMat, first guess at the structure, which DFT may not use (14 atoms): 8 s on 4 vCPUs (AMD EPYC).", "The learned potential PET-OMat, screening and relaxations of candidate slabs, 4 runs: from 67 s (at most 96 atoms, 1 face) to 2.5 min (at most 96 atoms, 11 faces) on 16 vCPUs, summing to 7.2 min.", "r²SCAN relaxation in a fixed cell, 6 runs (spin-polarised, cell with vacuum): from 43 s (28 atoms, 78 k-points, 4 steps) to 2.5 min (84 atoms, 26 k-points, 6 steps) on 16 vCPUs (AMD EPYC), summing to 9.8 min.", "r²SCAN single point, 11 runs (spin-polarised): from 33 s (14 atoms, 1,368 k-points) to 2.6 min (84 atoms, 57 k-points, cell with vacuum) on 16 vCPUs (AMD EPYC), summing to 17 min.", "Together these used 9.0 vCPU-hours.", "These runs were for 6 cuts of its faces together."]}}